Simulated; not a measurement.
{"formula": "CoTe2O5", "space_group": "Pbcn", "property": "relaxed structure and formation energy", "method": {"name": "r²SCAN+U (U = 2.3 eV on Co)", "program": "our DFT code", "known_error": "On oxides and halides with a U in our tests, it missed measured formation enthalpies by 0.03 eV per atom and volumes by 1% on average. Its competing phases and elements may have used any of our builds. Put on one zero, their energies agreed within 0.13 meV per atom in nine of ten, but about one magnetic run in fifty ended in another state."}, "notes": ["A learned potential took the relaxation's first steps, and DFT finished it. No distortion of lower symmetry was looked for, except any that an order of spins or orbitals brings, so the crystal may be unstable against one.", "The values with spin–orbit coupling rest on a further run, with no atom moved and the spins started along c. All the others leave it out. In our tests on six compounds, our DFT code and VASP differed by 0.01 eV per atom on average in the coupling's effect on the formation energy.", "The hull is built from a list of measured and predicted phases of these elements, in the same method. Most of those were relaxed by a learned potential and then loosely by DFT, which in a few left the potential's cell as it was.", "The energies of the metals with a U, and of O₂, F₂ and Cl₂, each have a shift that is fitted to measured formation enthalpies.", "A label such as O1 counts that element's sites, in the structure's order.", "The formation energy is relative to Co's fitted energy, trigonal Te and O₂'s fitted energy.", "The relaxed crystal is itself among the listed phases, one from the Materials Project.", "In our tests on oxides, the gap in r²SCAN with a U missed measured ones by 0.5 eV on average, and was about as often too wide as too narrow.", "r²SCAN+U can choose the wrong magnetic order, or give one to a crystal that really has none."], "caution": "Some of these results are doubtful; see the notes after them.", "structure": {"cell": {"a": 7.347, "b": 10.709, "c": 5.977}, "sites": [["Co", "4c", 0, 0.0613, 0.25], ["Te", "8d", 0.1338, 0.3467, 0.4899], ["O", "4c", 0, 0.4403, 0.25], ["O", "8d", 0.152, 0.0628, 0.9494], ["O", "8d", 0.1899, 0.2089, 0.3077]], "relaxed_in": "r²SCAN+U (U = 2.3 eV on Co)", "before_relaxation": {"source": "a calculated one from the Materials Project", "space_group": "Pbcn", "cell": {"a": 7.233, "b": 10.699, "c": 5.844}, "sites": [["Co", "4c", 0, 0.0627, 0.25], ["Te", "8d", 0.1325, 0.3465, 0.5004], ["O", "4c", 0, 0.4399, 0.25], ["O", "8d", 0.1474, 0.063, 0.9609], ["O", "8d", 0.1925, 0.2075, 0.3176]]}}, "values": {"formation_energy_eV_per_atom": -1.212, "energy_above_hull_meV_per_atom": 25, "band_gap_eV": 2.53, "gap_is_direct": true, "least_direct_gap_eV": 2.53, "density_g_per_cm3": 5.57, "volume_Å3_per_atom": 14.7, "magnetic_order": "antiferromagnetic", "kind_of_order_is_decided_in_this_method": true, "net_moment_μB_per_formula_unit": 0.0, "formation_energy_with_spin_orbit_eV_per_atom": -1.198, "band_gap_with_spin_orbit_eV": 2.49, "dimensions_of_bonding": 3, "is_polar": false, "nearest_neighbours_Å": {"Te–O": 1.86, "Co–O": 2.11}, "neighbours": {"Co": "6 O (2 at 2.11, 2 at 2.12 and 2 at 2.14 Å)", "Te": "4 O (3 at 1.86 to 2.01 and 1 at 2.38 Å)", "O1": "2 Te at 2.01 Å (120° apart)", "O2": "1 Te at 1.86 Å and 2 Co at 2.11 and 2.12 Å", "O3": "2 Te at 1.88 and 2.38 Å and 1 Co at 2.14 Å"}, "shortest_distances_of_other_pairs_Å": {"Co–Co": 3.26}, "lowest_mixture_of_other_formulas": [{"formula": "Co2Te3O8", "space_group": "C2/c", "share_of_atoms": 0.812, "formation_energy_eV_per_atom": -1.256, "structure_is_from": "the Materials Project"}, {"formula": "TeO2", "space_group": "P4_32_12", "share_of_atoms": 0.188, "formation_energy_eV_per_atom": -1.155, "structure_is_from": "the Materials Project"}], "energy_above_that_mixture_meV_per_atom": 25}, "notes_on_the_results": {"notes": ["Through its 6 O, Co shares edges with 2 Co and 2 Te, and corners with 4 Te. Through its 4 O, Te shares an edge with 1 Co, and corners with 2 Co and 3 Te (Te–O–Te 120 to 141°).", "Another structure of this formula, one from the Materials Project in space group Pnma, lies 10 meV per atom below the crystal. That structure has a formation energy of −1.223 eV per atom and 14.7 Å³ per atom, and is listed with 64 atoms in its primitive cell. On its own mesh of k-points, that structure's gap is 3.0 eV in r²SCAN+U (a full calculation may find another magnetic order, and a gap that differs by about 1 eV).", "Occupations of the d shells' natural orbitals, out of 1 for each spin, with U = 2.3 eV on Co: Co, majority 1.00 × 3, 0.99 × 2 and minority 0.99 × 2, 0.11, 0.10, 0.04.", "The electrons with a U may settle in several states, and this is the lowest that a search found in this cell.", "The band gap is direct, at Γ."]}, "run_times": {"relaxation_and_ground_state": ["The learned potential PET-OMat, first guess at the structure, which DFT may not use (32 atoms): 9 s on 4 vCPUs (AMD EPYC).", "Our DFT code, r²SCAN+U single point, 10 runs (32 atoms): from 22 s (12 k-points, spin-polarised, light settings) to 44 s (24 k-points, spin-polarised) on 4 vCPUs, summing to 5.9 min.", "Our DFT code, r²SCAN+U single point, 12 runs (spin-polarised): from 13 s (32 atoms, 24 k-points, light settings) to 65 s (32 atoms, 80 k-points) on 16 vCPUs, summing to 5.3 min.", "Our DFT code, r²SCAN+U search for the lowest filling of the orbitals, 2 runs (32 atoms, 8 k-points, spin-polarised, light settings): 46 s to 7.2 min each on 4 vCPUs (AMD EPYC).", "Our DFT code, r²SCAN+U relaxation (32 atoms, 24 k-points, spin-polarised, 8 steps): 32 s on 16 vCPUs (AMD EPYC).", "Our DFT code, r²SCAN+U single point with band energies, 3 runs (32 atoms, spin-polarised): from 22 s (18 k-points, bands at 12 k-points) to 72 s (80 k-points, bands at 57 k-points) on 16 vCPUs (AMD EPYC), summing to 2.3 min.", "Our DFT code, r²SCAN+U+SOC single point with band energies (32 atoms, 18 k-points, bands at 12 k-points): 72 s on 16 vCPUs (AMD EPYC).", "Together these used 3.4 vCPU-hours."]}}